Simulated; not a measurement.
{"formula": "Na14Mg2Te9", "space_group": "P-3", "property": "point defect", "of": {"defect": "Na vacancy", "site": ["Na", "2c", 0, 0, 0.251]}, "method": {"name": "HSE06 supercell at one k-point, with the atoms held where r²SCAN+rVV10 left them after a search in PBEsol, and corrected for its size", "program": "VASP 6.6.1, with our DFT code for the band gap and the permittivities, and pydefect 0.10.1 for the correction", "known_error": "This sort of defect wasn't checked systematically, but donors' levels deeper than 0.1 eV were 0.3 eV from measured ones on average, and anion vacancies' 0.5 eV; it binds localised holes less deeply than our study in r²SCAN, by up to 2 eV in the widest gaps."}, "notes": ["Charges from +1 to −1 were calculated, in a supercell of 75 atoms whose images lie 15.1 Å apart. There, at one mean-value k-point, away from Γ, VASP relaxed 13 defect structures with PBEsol, and then, with r²SCAN+rVV10, the best at each charge that the defect held. A relaxation stops, often at its first step in the second functional, once it is predicted to gain under 4 meV more in the first or 8 meV in the second, and that gain is counted. One that runs out of steps may have up to 50 meV left. The size correction (after Kumagai and Oba) uses a static permittivity of 6.5 to 6.7 by axis. Of three sites it is on the one that is lowest at a charge of −1, by 0.12 and 0.13 eV in PBEsol. Its other charges were started only there, and on another site its levels may differ.", "The remaining notes are on the crystal's structure and ground state.", "The gap in r²SCAN+rVV10 is typically 20 to 30% too narrow, by our tests.", "With spin–orbit coupling a gap in r²SCAN+rVV10 is usually too narrow, so it needn't be nearer the real one than the gap without."], "caution": "Some of these results are doubtful; see the notes after them.", "structure": {"cell": {"a": 8.786, "c": 12.303}, "sites": [["Na", "2c", 0, 0, 0.251], ["Na", "6g", 0.0241, 0.3498, 0.0891], ["Na", "6g", 0.0538, 0.682, 0.4078], ["Mg", "2d", "1/3", "2/3", 0.7422], ["Te", "1a", 0, 0, 0], ["Te", "2d", "1/3", "2/3", 0.9715], ["Te", "6g", 0.0465, 0.6938, 0.6629]], "relaxed_in": "r²SCAN+rVV10", "starting_structure": "a calculated one from the Alexandria database"}, "values": {"host_band_gap_eV": 3.03, "stable_charges": [0, -1], "further_charges_may_be_stable": true, "transition_levels": [{"charges": "0/-1", "above_valence_band_eV": null, "below_conduction_band_eV": null}]}, "ground_state": {"method": "r²SCAN+rVV10", "program": "our DFT code", "energy_above_hull_meV_per_atom": 7, "magnetic_order": "none"}, "notes_on_the_results": {"notes": ["VASP then ran HSE06 on two of the defect's structures and on the perfect cell, with the atoms held. Those are the states that were stable in r²SCAN or might become so, and the hybrid hasn't tested any other charge. The valence-band top is the perfect cell's highest level, moved by r²SCAN's step from its k-point to the true top, and the gap of 3.0 eV is HSE06's by our DFT code. These values leave out spin–orbit coupling, which narrows the ground state's gap by 0.23 eV.", "As the Fermi level rises through the gap, the defect's charge goes from 0 to −1. (0/−1) isn't settled: at a charge of 0, the study in r²SCAN, with self-interaction taken out, traps its hole, and the hybrid binds it less than that study does, and by under 0.6 eV if at all, on a structure from that study. It isn't known whether the defect can turn positive.", "Counting from the valence-band top, the study from r²SCAN+rVV10's energies, in the same gap, has (0/−1) at 0.95 eV. That study's energy at a charge of 0 isn't plain r²SCAN's, whose self-interaction tends to spread a carrier. The trapped hole's energy is taken from its orbital, as calculated in the same structure without that carrier.", "At a charge of −1, its 4 nearest Te (at first 3.10 Å away) move about 0.1 Å outwards, and its 6 nearest Na (at first 3.58 to 3.62 Å away) move about 0.2 Å inwards.", "With self-interaction taken out, the study in r²SCAN traps a hole 0.95 eV from the valence-band top, at a charge of 0. Methods can differ by half an eV or more on such a carrier, even on one structure.", "These further numbers aren't settled. A state at a charge of 0 isn't counted, since a carrier is bound less than in r²SCAN with its self-interaction taken out. If it is counted, then by HSE06's own states, at 0 and −1, (0/−1) lies 0.38 eV above the valence-band top.", "No starting structure put a second hole into the first one's distortion, so a state with two may lie lower than any here, which would deepen its level or add one.", "The study in r²SCAN has these doubts, which the hybrid hasn't tested. With the Fermi level at the valence-band top, Mg on Na's site and a distant vacancy of Mg together cost 0.7 eV less, so there this vacancy may turn into such a pair.", "HSE06 often makes so wide a gap too narrow, by a few tenths of an eV or, in the widest, by over 2 eV, so levels may lie further from one edge or both than is given, and one just inside the true gap may be missed.", "The remaining notes are on the crystal's structure and ground state.", "The ground state's band edges weren't searched for again with spin–orbit coupling, so its gap with that may be too wide."]}, "run_times": {"this_property": ["Our DFT code, r²SCAN single point (25 atoms, 18 k-points): 22 s on 4 vCPUs (Intel Xeon).", "Our DFT code, r²SCAN single point (25 atoms, 48 k-points): 14 s on 16 vCPUs (Intel Xeon).", "Our DFT code, r²SCAN single point with band energies, 3 runs (25 atoms): from 15 s (24 k-points, bands at 4 k-points) to 28 s (18 k-points, bands at 37 k-points) on 16 vCPUs (Intel Xeon), summing to 67 s.", "Our DFT code, HSE06 single point with band energies (25 atoms, 18 k-points, bands at 2 k-points): 3.5 min on 32 vCPUs (Intel Xeon).", "Our DFT code, r²SCAN DFPT Γ-point phonons, permittivity and Born charges with their ground state (25 atoms, 18 k-points, further k-points of its own for the field's response): 3.1 min on 16 vCPUs (Intel Xeon).", "pydefect, finite-size charge corrections, 19 runs: 1 to 3 s each on 4 vCPUs, summing to 43 s.", "Its runs, timed or not, include those on the perfect crystal, and the semilocal search for the defect's structures."]}}